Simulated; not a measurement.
{"formula": "Pd4Au5Ga", "space_group": "C2/m", "property": "plasma frequency and Fermi velocity", "method": {"name": "r²SCAN", "program": "The DFT code and BoltzTraP2 26.3.1", "known_error": "In our tests on 28 metals, its plasma frequencies missed the measured ones by 13% in the median and were mostly too high, most of all in the magnets Fe and FeSn, at 1.7 and 2.6 times the measured."}, "notes": ["BoltzTraP2 interpolated the bands from 2731 irreducible k-points. The sums over the Fermi surface are at 300 K, without spin–orbit coupling. The plasma frequency is Drude's, unscreened. All electrons are taken to have one mean free path λ, which isn't calculated. Correlations that make electrons heavier are left out."], "structure": {"cell": {"a": 14.483, "b": 4.202, "c": 5.632, "beta": 109.13}, "sites": [["Pd", "4i", 0.1873, 0, 0.591], ["Pd", "4i", 0.4151, 0, 0.2445], ["Au", "2a", 0, 0, 0], ["Au", "4i", 0.2069, 0, 0.1006], ["Au", "4i", 0.3896, 0, 0.721], ["Ga", "2c", 0, 0, 0.5]], "relaxed_in": "r²SCAN", "starting_structure": "a calculated one from the Alexandria database"}, "values": {"plasma_frequency_eV": 5.49, "rms_fermi_velocity_1e5_m_per_s": 8.28, "resistivity_times_mean_free_path_1e-16_ohm_m2": 14.5, "lowest_plasma_frequency_eV": 5.04, "highest_plasma_frequency_eV": 6.0, "resistivity_times_mean_free_path_along_best_axis_1e-16_ohm_m2": 12.8, "resistivity_times_mean_free_path_along_worst_axis_1e-16_ohm_m2": 16.4}, "ground_state": {"method": "r²SCAN", "program": "dft", "energy_above_hull_meV_per_atom": 30, "magnetic_order": "none"}, "notes_on_the_results": {"notes": ["The plasma frequency is 6.00 eV at 25° from [101], 5.39 at 24° from [10−1] and 5.04 along b, with a root mean square of 5.49. On their own k-mesh, these sums have 0.27 states per eV and atom at the Fermi level.", "The resistivity times λ is 12.8 × 10⁻¹⁶ Ω m² at 26° from the normal to the ab plane, 14.8 at 8° from [10−1] and 16.4 along b, with a harmonic mean of 14.5."]}, "run_times": {"this_property": ["r²SCAN single point with band energies, 9 runs (10 atoms, 315 k-points): from 11 s (bands at 128 k-points) to 30 s (bands at 320 k-points) on 16 vCPUs (AMD EPYC), summing to 3.5 min.", "BoltzTraP2, band interpolation and Boltzmann transport, 4 runs (10 atoms, 5 bands): from 8 s (128 irreducible k-points) to 46 s (2,731 irreducible k-points) on 4 vCPUs (AMD EPYC), summing to 76 s.", "Together these used 61 vCPU-minutes."]}}